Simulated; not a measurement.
{"formula": "NpTe", "space_group": "Pm-3m", "property": "Mössbauer parameters", "of": {"nucleus": "237Np"}, "method": {"name": "r²SCAN+rVV10", "program": "dft", "known_error": "In our tests its isomer shifts missed 6 measured ones by 6 mm/s on average, of a range of 92."}, "notes": ["The parameters are for atoms at rest. They are calculated with harder PAW data than usual. Velocities are for the γ ray of 59.54 keV. The coupling is eQVzz, for the ground level's tabulated quadrupole moment Q of +3886 mb (Stone, IAEA, INDC(NDS)-0833, 2021).", "The isomer shift is against NpAl₂, from the density at the nucleus by a straight line that is fitted to the measured shifts of 6 sites. So few sites, of which only one is in a metal, make the known error itself unsure. The one of Np(VI) was missed by 16 mm/s when it was left out of the fit. We haven't compared this nucleus's calculated couplings with measured ones.", "Spin–orbit coupling is left out, which can move the gradients at and beside Np and Te. In our tests it moved some heavy elements' by next to nothing, and Bi's in Bi₂Se₃ by over half.", "The gradients are those of the magnetic state, whose order, uneven filling of the orbitals or slight distortion can give a site a gradient or an asymmetry that the structure's symmetry forbids.", "The remaining notes are on the crystal's structure and ground state.", "A real form can lie above another if it is made at high pressure or temperature. DFT can also misrank two forms, as r²SCAN puts rutile above anatase, and hcp Co above bcc.", "A partly filled 5f shell has several states in r²SCAN, and a calculation can end in one that is up to 0.1 eV per atom above the lowest, with another gap and another ranking of the magnetic orders. In our tests, r²SCAN's volumes for metals with moments on uranium, plutonium or americium ran from 6% too small to 15% too large.", "The ground state's moments on neptunium are the spins alone, without the orbital moments that spin–orbit coupling brings. The real moments on neptunium, and their order, may be quite different, and in many such metals they vanish.", "DFT can miss strong correlation in the 5f bands of neptunium, so the real states at the Fermi level may be quite different.", "r²SCAN+rVV10 can give a metal moments that are too large, or that the real one lacks, and can choose the wrong order."], "caution": "The crystal's structure or ground state is in some doubt; see the notes after the results.", "structure": {"cell": {"a": 3.826}, "sites": [["Np", "1a", 0, 0, 0], ["Te", "1b", 0.5, 0.5, 0.5]], "relaxed_in": "r²SCAN+rVV10", "starting_structure": "a calculated one from the Materials Project"}, "values": {"sites": {"Np": {"isomer_shift_mm_per_s": 24, "quadrupole_coupling_mm_per_s": null}}}, "ground_state": {"method": "r²SCAN+rVV10", "program": "dft", "energy_above_hull_meV_per_atom": 27, "magnetic_order": "ferromagnetic"}, "notes_on_the_results": {"notes": ["At Np the calculation gives a quadrupole coupling eQVzz of +3.11 mm/s, from Vzz = +1.59 along ⟨111⟩ (towards a neighbouring Te) and η = 0, with Vzz in 10²¹ V/m².", "No quadrupole coupling is given as a value, since the f shell may be partly filled, and this calculation can't be relied on for which of its orbitals are filled.", "No hyperfine field is given, since at Np it usually comes mostly from the 5f electrons' orbital moment, which needs spin–orbit coupling.", "The structure's symmetry would allow no gradient at Np, but the calculated crystal lies slightly off that symmetry, by too little to be shown.", "The remaining notes are on the crystal's structure and ground state.", "The crystal lies 27 meV per atom above another structure of this formula, one from the Materials Project in space group Fm-3m.", "A distortion to a lower symmetry strains the crystal by up to 1.1%, which is averaged out in the structure that is given."]}, "run_times": {"this_property": ["r²SCAN+rVV10 single point with electric field gradients, 2 runs (2 atoms, spin-polarised, 800 eV cutoff): 1.9 min (6,750 k-points) and 3.6 min (18,522 k-points) on 16 vCPUs (AMD EPYC)."]}}